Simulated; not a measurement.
{"material": "amorphous SiO₂/largely crystalline HfO₂ with an oxide layer of Nb, at 10.9×10¹⁴ cations/cm²", "family": "thinner and thicker dipole layers between amorphous silica and largely crystalline hafnia", "design": {"dopant": "Nb", "codopant": null, "share": 50, "cations": 12}, "added_cations_1e14_per_cm2": {"Nb": 10.88}, "method": "Learned potentials made this structure. NEP89 quenched the two films, and PET-MAD relaxed them, and then, with every mass set to 25 u, melted the middle of the stack at 5000 K, held it at 3200 K for 4.5 ps, cooled it to 1400 K in 9 ps and then to 100 K, and relaxed it. r²SCAN at 500 eV (PAW, Γ point, dipole correction) then relaxed it for up to 12 steps, towards 0.12 eV/Å. Atoms tagged 0 stayed where the potentials put them, and those tagged 2 moved as one body. The undoped stacks' and crystalline oxides' values were calculated beforehand in the DFT code, with the same PAW files. A threshold shift is the vacuum step of a blank, which is the same stack with a layer of HfO₂, less this stack's. The blank's layer has as many cations as this one. What HSE06 adds to the blank is taken from a blank with eight. No cell was tested for whether bonds still join the silica to the hafnia.", "check_against_measurements": "At this dose the method failed its check. With La, Al and Y, mean shifts from the blank were 0.37 V off, where predicting no shift gives 0.29, though the three came out in the measured order. From the stack with no layer, which wasn't the check's zero, they were 0.20 V off. The measured values were interpolated or scaled from other doses, and the other elements and quantities are unchecked at this one. No measured shift was compared for Nb.", "limits": "There is no silicon channel, gate metal or fixed charge, and the layer was put at the interface by hand. The potentials have no explicit long-range electrostatics. PET-MAD's energies favour large dipoles more than r²SCAN's do, so it probably exaggerates differences between layers. The slab's free faces can set its gap. The melt's height is fixed by an assumed volume for each oxide, which the added thickness mostly repeats.", "note": "This is one small glass. Its step scatters from glass to glass by 0.6 to 1.2 V, depending on the layer, so only the mean of many is a prediction. A state's shares are as the DFT code divides it among the atoms, and another division would give other shares.", "zero_of_the_shifts": "The blank only adds HfO₂ to HfO₂, which should shift nothing, yet its vacuum step lies 0.41 ± 0.05 V from that of the stack with no layer, for an unknown cause. So the zero of these shifts is unsure by about that much, and those from the blank were mostly more negative than the measured ones.", "threshold_shift_of_all_cells_V": {"mean": -0.447, "standard_error": 0.063, "cells": 127, "mean_from_the_stack_with_no_layer": -0.03}, "r2SCAN": {"vacuum_step_hafnia_less_silica_eV": -0.05, "slab_gap_eV": 1.977, "highest_filled_state_shares": {"O": 0.95, "Si": 0.0, "Hf": 0.05, "Nb": 0.0}, "lowest_empty_state_shares": {"O": 0.32, "Si": 0.0, "Hf": 0.03, "Nb": 0.65}, "threshold_shift_V": -1.093, "largest_force_left_eV_per_angstrom": 0.217, "dopants": {"Nb": {"effective_coordination_number": 4.62, "oxygen_bond_angstrom": 1.911, "share_of_its_oxygens_on_Si": 0.17, "share_of_its_oxygens_on_Hf": 0.41}}, "Si_O_Si_bridges": 44, "oxygens_on_one_Si": 8, "O_O_bonds": 0}, "structure_from_the_learned_potentials": {"cell_angstrom": [10.5, 10.5, 32.0], "elements": "O O O O O O Si O Si Si Si O O O O O Si Si Si O O O O O O Si Si Si O O O Si O O O O Si O O O O Si O O O O Si Si O O Si Si O O Si O O O O O Si Si Si Si O O O Si O O O Si O O Hf O O Hf O Hf O O O Hf O Hf O O O O Hf O Hf Hf Hf Hf O O O O O O Hf O O O Hf O Hf O O O O Hf O O Hf Hf O O O Hf O O Hf O Hf O O O Hf Hf O O O Hf Hf O O O O Hf O O O O Nb Nb Nb Nb O O Nb Nb O O O O O O O O O Nb O O O Nb O O O Nb O O O Nb O O O Nb O Nb O O O O", "tags": "101110011011010001010010011000100001011110010000100011110011111001010101211122122221221112212111211211222111121122221212211221122111221221112221111111111111111111111111111111111111111111", "positions_angstrom": [[8.207, 2.48, 10.347], [5.072, 6.774, 6.772], [5.059, 4.597, 10.736], [7.61, 4.456, 11.712], [3.364, 6.608, 10.921], [7.881, 7.636, 6.435], [1.552, 8.604, 6.777], [7.999, 7.848, 10.782], [3.676, 5.199, 10.123], [4.148, 9.952, 6.61], [6.513, 0.997, 13.739], [5.656, 9.202, 10.596], [2.979, 3.093, 6.679], [5.582, 0.045, 14.679], [3.766, 5.393, 8.502], [9.77, 1.144, 8.867], [4.413, 2.364, 6.911], [8.507, 9.51, 13.673], [8.202, 1.289, 9.27], [2.379, 4.24, 10.503], [1.189, 4.68, 8.261], [5.832, 3.13, 6.603], [3.79, 0.55, 10.622], [2.469, 7.542, 7.642], [9.342, 5.638, 5.714], [1.876, 6.846, 11.53], [4.885, 10.27, 11.535], [9.357, 4.074, 6.16], [6.7, 7.83, 8.626], [0.802, 9.751, 7.641], [0.888, 6.61, 10.271], [0.252, 5.694, 9.122], [4.373, 0.968, 6.062], [9.897, 6.681, 8.122], [2.63, 5.498, 6.179], [7.751, 10.284, 9.71], [3.447, 0.871, 9.064], [6.675, 2.47, 14.366], [0.587, 9.932, 10.32], [2.131, 2.788, 12.555], [1.538, 8.288, 12.149], [7.42, 2.819, 6.882], [1.883, 1.278, 8.88], [5.398, 4.442, 13.393], [0.444, 3.66, 6.072], [4.423, 2.023, 8.499], [1.805, 4.212, 6.804], [0.62, 0.262, 8.88], [8.091, 0.551, 13.743], [3.784, 10.035, 8.202], [9.432, 7.019, 6.581], [6.34, 7.835, 7.049], [0.903, 6.716, 20.89], [9.537, 4.853, 9.829], [7.044, 8.825, 9.874], [1.589, 5.531, 12.597], [8.34, 2.939, 5.474], [7.462, 1.465, 7.816], [4.629, 0.141, 20.113], [4.207, 9.359, 12.69], [1.429, 4.01, 11.816], [8.912, 3.853, 10.914], [7.523, 7.378, 12.249], [3.541, 6.37, 7.227], [8.438, 3.956, 7.558], [5.874, 0.882, 12.236], [2.795, 9.296, 5.904], [6.054, 4.925, 11.99], [5.598, 9.187, 6.484], [9.651, 9.206, 12.582], [0.24, 7.899, 6.038], [0.584, 9.611, 11.911], [7.873, 3.135, 24.507], [6.878, 1.478, 19.267], [2.42, 6.806, 22.38], [8.91, 6.822, 20.627], [7.872, 10.136, 24.508], [4.034, 1.382, 25.005], [9.474, 10.225, 20.837], [1.369, 6.63, 26.1], [7.916, 1.384, 26.465], [10.401, 6.632, 24.706], [10.4, 3.132, 24.708], [7.77, 3.236, 22.379], [2.664, 4.881, 26.476], [1.369, 3.13, 26.1], [2.614, 0.958, 14.872], [6.276, 3.488, 20.591], [9.133, 1.468, 22.735], [7.916, 4.883, 26.463], [6.623, 3.13, 26.094], [1.593, 0.204, 20.315], [9.286, 4.882, 24.992], [2.309, 3.244, 22.423], [7.898, 6.733, 15.199], [7.964, 10.223, 22.338], [0.223, 1.381, 26.52], [0.1, 1.472, 18.701], [3.637, 6.224, 20.723], [5.477, 1.38, 26.526], [5.382, 10.381, 17.361], [6.198, 6.632, 21.289], [1.369, 10.13, 26.1], [0.222, 4.882, 26.522], [2.623, 6.634, 24.519], [5.366, 7.971, 19.032], [10.432, 1.572, 20.995], [6.343, 4.47, 22.909], [5.074, 1.722, 21.14], [10.399, 10.131, 24.709], [1.138, 8.61, 22.606], [3.876, 1.242, 22.733], [5.147, 10.131, 24.713], [6.623, 6.63, 26.094], [2.664, 1.384, 26.477], [5.476, 8.38, 26.525], [2.581, 10.058, 22.351], [9.286, 1.381, 24.993], [1.007, 3.301, 20.809], [2.621, 3.136, 24.517], [7.874, 6.635, 24.507], [5.094, 4.938, 21.53], [0.29, 10.116, 17.006], [2.664, 8.383, 26.474], [4.036, 8.381, 25.003], [9.167, 4.678, 22.741], [10.319, 4.934, 21.11], [5.476, 4.881, 26.525], [7.915, 8.382, 26.462], [8.773, 8.838, 15.149], [10.19, 8.342, 21.236], [6.269, 10.065, 19.124], [0.222, 8.38, 26.522], [5.147, 3.131, 24.713], [3.728, 8.411, 22.96], [6.623, 10.13, 26.095], [9.287, 8.381, 24.992], [1.268, 4.997, 22.601], [8.938, 3.175, 20.59], [9.004, 8.535, 22.817], [5.148, 6.63, 24.711], [4.034, 4.88, 25.004], [2.621, 10.137, 24.518], [3.688, 4.992, 22.946], [10.483, 8.201, 18.646], [7.221, 5.436, 19.004], [9.643, 1.56, 17.078], [7.199, 7.081, 19.89], [2.474, 5.415, 14.876], [4.222, 0.56, 16.156], [8.341, 0.234, 17.062], [1.28, 6.186, 16.061], [1.683, 0.005, 18.435], [4.614, 8.379, 14.288], [3.638, 9.165, 15.58], [2.874, 8.619, 20.759], [3.796, 3.288, 21.033], [7.79, 8.612, 18.39], [7.163, 8.767, 13.066], [1.672, 3.767, 14.754], [4.046, 4.918, 15.699], [10.395, 1.856, 15.365], [2.413, 6.395, 18.408], [3.547, 7.647, 19.409], [7.214, 4.937, 15.565], [8.693, 3.075, 17.562], [2.668, 8.973, 18.188], [1.347, 1.828, 14.046], [4.612, 2.319, 15.791], [7.027, 9.208, 20.842], [2.858, 1.104, 17.586], [5.701, 3.857, 15.251], [9.299, 7.004, 16.722], [10.409, 5.129, 18.836], [1.318, 1.382, 22.495], [9.231, 8.923, 17.208], [8.497, 6.612, 13.306], [3.442, 6.933, 13.989], [6.65, 1.353, 22.277], [7.194, 3.375, 18.785], [10.319, 3.598, 11.79], [0.621, 6.471, 17.936], [6.094, 7.526, 15.181], [6.137, 6.554, 12.13], [6.042, 3.553, 17.445], [0.947, 0.409, 12.808]]}, "structure_after_r2SCAN": {"cell_angstrom": [10.5, 10.5, 32.0], "elements": "O O O O O O Si O Si Si Si O O O O O Si Si Si O O O O O O Si Si Si O O O Si O O O O Si O O O O Si O O O O Si Si O O Si Si O O Si O O O O O Si Si Si Si O O O Si O O O Si O O Hf O O Hf O Hf O O O Hf O Hf O O O O Hf O Hf Hf Hf Hf O O O O O O Hf O O O Hf O Hf O O O O Hf O O Hf Hf O O O Hf O O Hf O Hf O O O Hf Hf O O O Hf Hf O O O O Hf O O O O Nb Nb Nb Nb O O Nb Nb O O O O O O O O O Nb O O O Nb O O O Nb O O O Nb O O O Nb O Nb O O O O", "tags": "101110011011010001010010011000100001011110010000100011110011111001010101211122122221221112212111211211222111121122221212211221122111221221112221111111111111111111111111111111111111111111", "positions_angstrom": [[8.214, 2.491, 10.327], [5.072, 6.774, 6.772], [5.093, 4.588, 10.762], [7.627, 4.434, 11.734], [3.412, 6.594, 10.888], [7.881, 7.636, 6.435], [1.552, 8.604, 6.777], [8.035, 7.836, 10.716], [3.721, 5.18, 10.12], [4.148, 9.952, 6.61], [6.662, 0.985, 13.619], [5.667, 9.2, 10.545], [2.979, 3.093, 6.679], [5.856, -0.023, 14.607], [3.766, 5.393, 8.502], [9.77, 1.144, 8.867], [4.413, 2.364, 6.911], [8.624, 9.504, 13.551], [8.202, 1.289, 9.27], [2.416, 4.229, 10.442], [1.189, 4.68, 8.261], [5.832, 3.13, 6.603], [3.805, 0.541, 10.615], [2.469, 7.542, 7.642], [9.342, 5.638, 5.714], [1.923, 6.793, 11.5], [4.926, 10.267, 11.508], [9.357, 4.074, 6.16], [6.7, 7.83, 8.626], [0.802, 9.751, 7.641], [0.92, 6.612, 10.238], [0.252, 5.694, 9.122], [4.373, 0.968, 6.062], [9.897, 6.681, 8.122], [2.63, 5.498, 6.179], [7.767, 10.284, 9.702], [3.447, 0.871, 9.064], [6.826, 2.46, 14.226], [0.673, 9.941, 10.312], [2.139, 2.691, 12.349], [1.642, 8.239, 12.121], [7.42, 2.819, 6.882], [1.883, 1.278, 8.88], [5.432, 4.442, 13.453], [0.444, 3.66, 6.072], [4.423, 2.023, 8.499], [1.805, 4.212, 6.804], [0.62, 0.262, 8.88], [8.241, 0.554, 13.556], [3.784, 10.035, 8.202], [9.432, 7.019, 6.581], [6.34, 7.835, 7.049], [1.379, 6.77, 20.679], [9.521, 4.871, 9.817], [7.063, 8.826, 9.857], [1.636, 5.485, 12.526], [8.34, 2.939, 5.474], [7.462, 1.465, 7.816], [5.142, 0.252, 19.88], [4.329, 9.347, 12.688], [1.45, 3.994, 11.748], [8.919, 3.861, 10.913], [7.608, 7.348, 12.187], [3.541, 6.37, 7.227], [8.438, 3.956, 7.558], [5.942, 0.885, 12.152], [2.795, 9.296, 5.904], [6.074, 4.906, 12.045], [5.598, 9.187, 6.484], [9.754, 9.194, 12.46], [0.24, 7.899, 6.038], [0.724, 9.576, 11.893], [8.343, 3.108, 24.345], [7.496, 1.505, 19.039], [2.849, 6.761, 22.257], [9.387, 6.972, 20.48], [8.342, 10.109, 24.346], [4.504, 1.355, 24.842], [9.686, 10.273, 20.593], [1.839, 6.604, 25.938], [8.386, 1.357, 26.303], [10.871, 6.606, 24.544], [10.87, 3.105, 24.546], [8.216, 3.222, 22.233], [3.134, 4.854, 26.314], [1.839, 3.104, 25.938], [3.224, 0.934, 14.59], [6.616, 3.449, 20.381], [9.608, 1.456, 22.55], [8.386, 4.856, 26.301], [7.093, 3.103, 25.932], [1.662, -0.29, 20.162], [9.756, 4.855, 24.83], [2.697, 3.245, 22.266], [8.21, 6.681, 15.098], [8.369, 10.188, 22.18], [0.693, 1.354, 26.358], [0.525, 1.367, 18.572], [4.049, 6.211, 20.598], [5.947, 1.353, 26.364], [5.78, 10.24, 17.264], [6.624, 6.612, 21.225], [1.839, 10.103, 25.938], [0.692, 4.855, 26.36], [3.093, 6.608, 24.356], [5.864, 7.88, 18.855], [10.84, 1.504, 20.807], [6.754, 4.405, 22.729], [5.482, 1.733, 21.035], [10.869, 10.104, 24.547], [1.664, 8.571, 22.423], [4.35, 1.191, 22.606], [5.617, 10.104, 24.551], [7.093, 6.603, 25.931], [3.134, 1.357, 26.315], [5.946, 8.353, 26.363], [3.099, 9.981, 22.224], [9.756, 1.354, 24.83], [1.331, 3.297, 20.69], [3.091, 3.109, 24.355], [8.344, 6.608, 24.345], [5.507, 4.911, 21.368], [0.656, 10.068, 16.706], [3.134, 8.356, 26.312], [4.506, 8.354, 24.841], [9.596, 4.674, 22.562], [10.73, 4.997, 20.945], [5.946, 4.854, 26.363], [8.385, 8.356, 26.3], [8.95, 8.842, 15.008], [10.738, 8.487, 20.999], [6.815, 10.159, 18.962], [0.692, 8.353, 26.36], [5.617, 3.104, 24.551], [4.206, 8.342, 22.798], [7.093, 10.103, 25.932], [9.757, 8.354, 24.83], [1.68, 5.015, 22.424], [9.276, 3.247, 20.359], [9.562, 8.607, 22.613], [5.618, 6.603, 24.549], [4.504, 4.854, 24.842], [3.091, 10.11, 24.356], [4.112, 4.949, 22.784], [10.952, 8.297, 18.438], [7.713, 5.452, 18.976], [10.074, 1.568, 16.96], [7.62, 7.138, 19.851], [3.009, 5.33, 14.899], [4.552, 0.487, 16.16], [8.746, 0.255, 16.895], [1.66, 6.012, 15.981], [1.904, -0.354, 18.256], [4.929, 8.352, 14.234], [3.954, 9.07, 15.548], [3.608, 8.748, 20.536], [4.158, 3.266, 20.892], [8.251, 8.631, 18.271], [7.256, 8.752, 12.99], [2.384, 3.647, 14.614], [4.511, 4.963, 15.896], [10.9, 1.902, 15.287], [2.859, 6.268, 18.307], [4.07, 7.592, 19.265], [7.629, 4.848, 15.332], [9.212, 3.11, 17.418], [3.051, 8.752, 17.991], [1.794, 1.742, 13.967], [5.014, 2.254, 15.991], [7.355, 9.162, 20.712], [3.092, 0.835, 17.46], [6.048, 3.806, 15.33], [9.692, 7.019, 16.538], [10.789, 5.169, 18.701], [1.827, 1.296, 22.165], [9.582, 8.909, 16.998], [8.669, 6.622, 13.168], [3.774, 6.86, 13.941], [7.114, 1.352, 22.08], [7.746, 3.438, 18.733], [10.339, 3.606, 11.742], [1.111, 6.465, 17.832], [6.405, 7.465, 15.133], [6.209, 6.542, 12.136], [6.604, 3.624, 17.323], [1.178, 0.278, 12.867]]}, "run_times": ["melt and quench of 2 cells with the learned potential PET-MAD, 64 runs (186 atoms): 3,165 to 6,610 s each on 4 vCPUs (AMD EPYC, Intel Xeon).", "r²SCAN relaxation, 128 runs (186 atoms): 113 to 1,153 s each on 16 vCPUs (AMD EPYC, Intel Xeon).", "HSE06 single point, 4 runs (186 atoms): 591 to 1,228 s each on 16 vCPUs (AMD EPYC, Intel Xeon)."]}